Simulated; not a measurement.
{"material": "amorphous Si₀.₉Mg₀.₁O₁.₉ on 4H-SiC", "family": "amorphous insulators on GaN and silicon carbide", "design": {"channel": "4H-SiC", "host": "Si", "guest": "Mg", "share": 0.1, "nitrogen": 0}, "what": "one periodic stack of amorphous Si₀.₉Mg₀.₁O₁.₉ and 4H-SiC(0001), with two interfaces", "formula": "Mg4C120H24O84Si154", "method": "Quenched from the melt with the learned potential PET-MAD, and partly relaxed in r²SCAN with the channel's inner planes held. The barriers use this stack's line-up, HSE06 edges for the channel, and dielectric-dependent PBE0 edges for the vibrating glass. The channel is two mirrored halves, whose backs are capped with hydrogen and face each other across a gap.", "check_against_measurements": {"summary": "Barriers for holes were compared with 18 photoemission values from three groups, mostly of simple oxides on GaN. A change of insulator within one group's values was 0.63 eV off, against 1.03 eV for predicting no change, but among the metal oxides alone it was hardly better than predicting no change. Barriers for electrons failed the same check (1.6 eV off, no better than no change), and oxynitrides, the interface's own dipole and the other properties are unchecked.", "properties": {"barrier for holes": {"bar": "missed, with an error in a change of 0.63 eV, where 0.5 was allowed and predicting no change gives 1.03", "least_change_taken_as_resolved": "0.65 eV"}}, "failed": {"barrier for electrons": "an error in a change of 1.63 eV, against a bar of 0.50 and 1.60 for predicting no change"}}, "known_limit": "Against 12 measured cases on GaN and SiC, ten of this method's conduction edges were within about 0.8 eV, as often high as low. MgO's was about 3 eV too low, and that of an oxide of Al and Ti 1.5 eV too high. So a change in the barrier for electrons between insulators was no better than predicting none.", "caveats": ["By our own rule, a cell is partly crystallised if its cations' strongest Bragg peak is over half a perfect crystal's. Glassy ones have 0.15 to 0.4 of it, and some lie between.", "The hybrid's gaps of these glasses can miss those of real films by about 2 eV either way. Silica's is 9.9 eV against a measured 8.9 (Afanas'ev and Stesmans, 2000), and MgO's barriers on GaN are 2.3 eV for holes and 0.1 for electrons, against a measured 1.2 and 2.8 (Supardan and colleagues, 2019)."], "against_photoemission": "This very pair wasn't compared. In the check's SiO₂ on 4H-SiC, the insulator's conduction edge over the channel's valence edge is 0.13 eV above one group's measured value, and the barrier for holes is 0.88 eV above one group's measured value. This design may miss by another amount.", "quench_ps": 13.8, "partly_crystallised": false, "strongest_bragg_peak_of_the_cations": 0.353, "barriers_ev": {"electrons": 2.505, "holes": 3.23}, "r2scan_gap_at_one_k_point_ev": 2.762, "largest_force_left_ev_angstrom": 0.101, "structure_from_learned_potential": {"lattice_angstrom": [[9.228, 5.328, 0.0], [-9.228, 5.328, 0.0], [0.0, 0.0, 45.874]], "sites_fractional": [["Si", 0.9941, 0.4997, 0.5973], ["Si", 0.1691, 0.8391, 0.599], ["Si", 0.0033, 0.0136, 0.5968], ["Si", 0.1714, 0.3419, 0.5966], ["Si", 0.3337, 0.6694, 0.5952], ["Si", 0.3368, 0.1707, 0.5964], ["Si", 0.495, 0.5047, 0.5979], ["Si", 0.6733, 0.8333, 0.5998], ["Si", 0.5095, 0.0003, 0.5965], ["Si", 0.6605, 0.3392, 0.5982], ["Si", 0.834, 0.6699, 0.5976], ["Si", 0.8375, 0.1765, 0.5969], ["C", 0.1635, 0.6695, 0.5847], ["C", 0.3381, 0.0017, 0.5845], ["C", 0.1715, 0.1736, 0.5832], ["C", 0.3342, 0.5043, 0.5817], ["C", 0.5054, 0.833, 0.5835], ["C", 0.4986, 0.3397, 0.5834], ["C", 0.6665, 0.6675, 0.5844], ["C", 0.8316, 0.0043, 0.5844], ["C", 0.6686, 0.1747, 0.5841], ["C", 0.8301, 0.5024, 0.5839], ["C", 0.0019, 0.8405, 0.5852], ["C", 0.0035, 0.3388, 0.583], ["Si", 0.1656, 0.6671, 0.5428], ["Si", 0.334, 0.9998, 0.5428], ["Si", 0.1676, 0.1681, 0.5423], ["Si", 0.3336, 0.5003, 0.5417], ["Si", 0.5017, 0.833, 0.5424], ["Si", 0.4999, 0.3349, 0.5424], ["Si", 0.666, 0.6666, 0.5429], ["Si", 0.8321, 0.0002, 0.5428], ["Si", 0.667, 0.1685, 0.5427], ["Si", 0.8322, 0.5, 0.5426], ["Si", 0.0005, 0.8347, 0.5431], ["Si", 0.0008, 0.3344, 0.5422], ["C", 0.1667, 0.5, 0.5289], ["C", 0.3333, 0.8333, 0.5289], ["C", 0.1667, 1.0, 0.5289], ["C", 0.3333, 0.3333, 0.5289], ["C", 0.5, 0.6667, 0.5289], ["C", 0.5, 0.1667, 0.5289], ["C", 0.6667, 0.5, 0.5289], ["C", 0.8333, 0.8333, 0.5289], ["C", 0.6667, 1.0, 0.5289], ["C", 0.8333, 0.3333, 0.5289], ["C", 0.0, 0.6667, 0.5289], ["C", 0.0, 0.1667, 0.5289], ["Si", 0.1667, 0.5, 0.4876], ["Si", 0.3333, 0.8333, 0.4876], ["Si", 0.1667, 1.0, 0.4876], ["Si", 0.3333, 0.3333, 0.4876], ["Si", 0.5, 0.6667, 0.4876], ["Si", 0.5, 0.1667, 0.4876], ["Si", 0.6667, 0.5, 0.4876], ["Si", 0.8333, 0.8333, 0.4876], ["Si", 0.6667, 1.0, 0.4876], ["Si", 0.8333, 0.3333, 0.4876], ["Si", 0.0, 0.6667, 0.4876], ["Si", 0.0, 0.1667, 0.4876], ["C", 0.1667, 0.6667, 0.4739], ["C", 0.3333, 0.0, 0.4739], ["C", 0.1667, 0.1667, 0.4739], ["C", 0.3333, 0.5, 0.4739], ["C", 0.5, 0.8333, 0.4739], ["C", 0.5, 0.3333, 0.4739], ["C", 0.6667, 0.6667, 0.4739], ["C", 0.8333, 0.0, 0.4739], ["C", 0.6667, 0.1667, 0.4739], ["C", 0.8333, 0.5, 0.4739], ["C", 0.0, 0.8333, 0.4739], ["C", 0.0, 0.3333, 0.4739], ["Si", 0.1667, 0.6667, 0.4327], ["Si", 0.3333, 0.0, 0.4327], ["Si", 0.1667, 0.1667, 0.4327], ["Si", 0.3333, 0.5, 0.4327], ["Si", 0.5, 0.8333, 0.4327], ["Si", 0.5, 0.3333, 0.4327], ["Si", 0.6667, 0.6667, 0.4327], ["Si", 0.8333, 0.0, 0.4327], ["Si", 0.6667, 0.1667, 0.4327], ["Si", 0.8333, 0.5, 0.4327], ["Si", 0.0, 0.8333, 0.4327], ["Si", 0.0, 0.3333, 0.4327], ["C", 1.0, 0.5, 0.4191], ["C", 0.1667, 0.8333, 0.4191], ["C", 0.0, 0.0, 0.4191], ["C", 0.1667, 0.3333, 0.4191], ["C", 0.3333, 0.6667, 0.4191], ["C", 0.3333, 0.1667, 0.4191], ["C", 0.5, 0.5, 0.4191], ["C", 0.6667, 0.8333, 0.4191], ["C", 0.5, 1.0, 0.4191], ["C", 0.6667, 0.3333, 0.4191], ["C", 0.8333, 0.6667, 0.4191], ["C", 0.8333, 0.1667, 0.4191], ["Si", 1.0, 0.5, 0.3778], ["Si", 0.1667, 0.8333, 0.3778], ["Si", 0.0, 0.0, 0.3778], ["Si", 0.1667, 0.3333, 0.3778], ["Si", 0.3333, 0.6667, 0.3778], ["Si", 0.3333, 0.1667, 0.3778], ["Si", 0.5, 0.5, 0.3778], ["Si", 0.6667, 0.8333, 0.3778], ["Si", 0.5, 1.0, 0.3778], ["Si", 0.6667, 0.3333, 0.3778], ["Si", 0.8333, 0.6667, 0.3778], ["Si", 0.8333, 0.1667, 0.3778], ["C", 0.1667, 0.6667, 0.3641], ["C", 0.3333, 0.0, 0.3641], ["C", 0.1667, 0.1667, 0.3641], ["C", 0.3333, 0.5, 0.3641], ["C", 0.5, 0.8333, 0.3641], ["C", 0.5, 0.3333, 0.3641], ["C", 0.6667, 0.6667, 0.3641], ["C", 0.8333, 0.0, 0.3641], ["C", 0.6667, 0.1667, 0.3641], ["C", 0.8333, 0.5, 0.3641], ["C", 0.0, 0.8333, 0.3641], ["C", 0.0, 0.3333, 0.3641], ["H", 0.1667, 0.6667, 0.3408], ["H", 0.3333, 0.0, 0.3408], ["H", 0.1667, 0.1667, 0.3408], ["H", 0.3333, 0.5, 0.3408], ["H", 0.5, 0.8333, 0.3408], ["H", 0.5, 0.3333, 0.3408], ["H", 0.6667, 0.6667, 0.3408], ["H", 0.8333, 0.0, 0.3408], ["H", 0.6667, 0.1667, 0.3408], ["H", 0.8333, 0.5, 0.3408], ["H", 0.0, 0.8333, 0.3408], ["H", 0.0, 0.3333, 0.3408], ["Si", 0.0024, 0.5032, 0.0023], ["Si", 0.1672, 0.8328, 0.0022], ["Si", 0.0014, 0.0008, 0.998], ["Si", 0.16, 0.3413, 0.9966], ["Si", 0.3337, 0.6699, 0.0019], ["Si", 0.3433, 0.165, 0.9956], ["Si", 0.4987, 0.5075, 0.9983], ["Si", 0.6648, 0.8354, 0.0006], ["Si", 0.4988, 0.9984, 0.0024], ["Si", 0.6751, 0.339, 0.9999], ["Si", 0.8351, 0.6747, 0.9987], ["Si", 0.8298, 0.1678, 0.0002], ["C", 0.1689, 0.6686, 0.0155], ["C", 0.3331, 0.002, 0.0143], ["C", 0.1715, 0.1718, 0.0084], ["C", 0.3304, 0.4997, 0.0133], ["C", 0.5008, 0.8342, 0.0155], ["C", 0.5028, 0.338, 0.0103], ["C", 0.6669, 0.6689, 0.0133], ["C", 0.8347, 0.0019, 0.0124], ["C", 0.6655, 0.1687, 0.0146], ["C", 0.8361, 0.5082, 0.0135], ["C", 0.0007, 0.8368, 0.0138], ["C", 0.9964, 0.3324, 0.0145], ["Si", 0.1673, 0.667, 0.0559], ["Si", 0.3331, 0.0011, 0.0551], ["Si", 0.1681, 0.168, 0.053], ["Si", 0.3324, 0.4992, 0.0545], ["Si", 0.5002, 0.8332, 0.0558], ["Si", 0.4999, 0.334, 0.0536], ["Si", 0.6666, 0.6667, 0.0546], ["Si", 0.8338, 0.0003, 0.0544], ["Si", 0.6668, 0.1674, 0.0553], ["Si", 0.8335, 0.5018, 0.0548], ["Si", 0.9996, 0.8339, 0.0549], ["Si", 0.9996, 0.3328, 0.055], ["C", 0.1667, 0.5, 0.0685], ["C", 0.3333, 0.8333, 0.0685], ["C", 0.1667, 1.0, 0.0685], ["C", 0.3333, 0.3333, 0.0685], ["C", 0.5, 0.6667, 0.0685], ["C", 0.5, 0.1667, 0.0685], ["C", 0.6667, 0.5, 0.0685], ["C", 0.8333, 0.8333, 0.0685], ["C", 0.6667, 1.0, 0.0685], ["C", 0.8333, 0.3333, 0.0685], ["C", 0.0, 0.6667, 0.0685], ["C", 0.0, 0.1667, 0.0685], ["Si", 0.1667, 0.5, 0.1098], ["Si", 0.3333, 0.8333, 0.1098], ["Si", 0.1667, 1.0, 0.1098], ["Si", 0.3333, 0.3333, 0.1098], ["Si", 0.5, 0.6667, 0.1098], ["Si", 0.5, 0.1667, 0.1098], ["Si", 0.6667, 0.5, 0.1098], ["Si", 0.8333, 0.8333, 0.1098], ["Si", 0.6667, 1.0, 0.1098], ["Si", 0.8333, 0.3333, 0.1098], ["Si", 0.0, 0.6667, 0.1098], ["Si", 0.0, 0.1667, 0.1098], ["C", 0.1667, 0.6667, 0.1235], ["C", 0.3333, 0.0, 0.1235], ["C", 0.1667, 0.1667, 0.1235], ["C", 0.3333, 0.5, 0.1235], ["C", 0.5, 0.8333, 0.1235], ["C", 0.5, 0.3333, 0.1235], ["C", 0.6667, 0.6667, 0.1235], ["C", 0.8333, 0.0, 0.1235], ["C", 0.6667, 0.1667, 0.1235], ["C", 0.8333, 0.5, 0.1235], ["C", 0.0, 0.8333, 0.1235], ["C", 0.0, 0.3333, 0.1235], ["Si", 0.1667, 0.6667, 0.1647], ["Si", 0.3333, 0.0, 0.1647], ["Si", 0.1667, 0.1667, 0.1647], ["Si", 0.3333, 0.5, 0.1647], ["Si", 0.5, 0.8333, 0.1647], ["Si", 0.5, 0.3333, 0.1647], ["Si", 0.6667, 0.6667, 0.1647], ["Si", 0.8333, 0.0, 0.1647], ["Si", 0.6667, 0.1667, 0.1647], ["Si", 0.8333, 0.5, 0.1647], ["Si", 0.0, 0.8333, 0.1647], ["Si", 0.0, 0.3333, 0.1647], ["C", 1.0, 0.5, 0.1783], ["C", 0.1667, 0.8333, 0.1783], ["C", 0.0, 0.0, 0.1783], ["C", 0.1667, 0.3333, 0.1783], ["C", 0.3333, 0.6667, 0.1783], ["C", 0.3333, 0.1667, 0.1783], ["C", 0.5, 0.5, 0.1783], ["C", 0.6667, 0.8333, 0.1783], ["C", 0.5, 1.0, 0.1783], ["C", 0.6667, 0.3333, 0.1783], ["C", 0.8333, 0.6667, 0.1783], ["C", 0.8333, 0.1667, 0.1783], ["Si", 1.0, 0.5, 0.2195], ["Si", 0.1667, 0.8333, 0.2195], ["Si", 0.0, 0.0, 0.2195], ["Si", 0.1667, 0.3333, 0.2195], ["Si", 0.3333, 0.6667, 0.2195], ["Si", 0.3333, 0.1667, 0.2195], ["Si", 0.5, 0.5, 0.2195], ["Si", 0.6667, 0.8333, 0.2195], ["Si", 0.5, 1.0, 0.2195], ["Si", 0.6667, 0.3333, 0.2195], ["Si", 0.8333, 0.6667, 0.2195], ["Si", 0.8333, 0.1667, 0.2195], ["C", 0.1667, 0.6667, 0.2333], ["C", 0.3333, 0.0, 0.2333], ["C", 0.1667, 0.1667, 0.2333], ["C", 0.3333, 0.5, 0.2333], ["C", 0.5, 0.8333, 0.2333], ["C", 0.5, 0.3333, 0.2333], ["C", 0.6667, 0.6667, 0.2333], ["C", 0.8333, 0.0, 0.2333], ["C", 0.6667, 0.1667, 0.2333], ["C", 0.8333, 0.5, 0.2333], ["C", 0.0, 0.8333, 0.2333], ["C", 0.0, 0.3333, 0.2333], ["H", 0.1667, 0.6667, 0.2566], ["H", 0.3333, 0.0, 0.2566], ["H", 0.1667, 0.1667, 0.2566], ["H", 0.3333, 0.5, 0.2566], ["H", 0.5, 0.8333, 0.2566], ["H", 0.5, 0.3333, 0.2566], ["H", 0.6667, 0.6667, 0.2566], ["H", 0.8333, 0.0, 0.2566], ["H", 0.6667, 0.1667, 0.2566], ["H", 0.8333, 0.5, 0.2566], ["H", 0.0, 0.8333, 0.2566], ["H", 0.0, 0.3333, 0.2566], ["O", 0.1133, 0.6725, 0.6791], ["Si", 0.7901, 0.7596, 0.6563], ["O", 0.7017, 0.6201, 0.8296], ["O", 0.036, 0.8211, 0.9205], ["O", 0.8745, 0.1722, 0.7865], ["O", 0.6849, 0.4436, 0.9068], ["O", 0.6571, 0.1928, 0.7708], ["O", 0.0429, 0.3984, 0.6767], ["O", 0.9013, 0.4465, 0.7631], ["O", 0.4824, 0.7176, 0.9172], ["O", 0.8028, 0.1591, 0.7297], ["O", 0.8292, 0.8619, 0.9144], ["O", 0.117, 0.5547, 0.7261], ["Si", 0.4467, 0.0595, 0.9414], ["O", 0.3097, 0.372, 0.8196], ["Si", 0.9426, 0.4537, 0.8385], ["O", 0.6539, 0.4355, 0.7827], ["O", 0.5489, 0.9871, 0.6303], ["Si", 0.2407, 0.243, 0.7568], ["O", 0.7809, 0.272, 0.6792], ["O", 0.4204, 0.174, 0.8954], ["Si", 0.083, 0.4646, 0.9396], ["O", 0.901, 0.8598, 0.8551], ["O", 0.6332, 0.3412, 0.6342], ["Si", 0.0007, 0.0584, 0.6656], ["Si", 0.1257, 0.7198, 0.8052], ["Si", 0.4875, 0.2457, 0.6546], ["O", 0.9972, 0.7525, 0.8148], ["O", 0.4218, 0.2833, 0.6833], ["O", 0.84, 0.6997, 0.9625], ["O", 0.4686, 0.5089, 0.6343], ["Si", 0.819, 0.8975, 0.8806], ["Si", 0.2104, 0.2013, 0.8186], ["O", 0.97, 0.3283, 0.8525], ["Mg", 0.4993, 0.4994, 0.8353], ["O", 0.6439, 0.5182, 0.7307], ["O", 0.1388, 0.3086, 0.7521], ["Si", 0.779, 0.1336, 0.6955], ["O", 0.1701, 0.2806, 0.8776], ["Si", 0.2139, 0.8385, 0.6686], ["O", 0.3777, 0.1471, 0.9603], ["Si", 0.4825, 0.7323, 0.882], ["O", 0.8142, 0.1671, 0.9646], ["Si", 0.4443, 0.9106, 0.8362], ["O", 0.4144, 0.4063, 0.9086], ["O", 0.1539, 0.1671, 0.6791], ["Si", 0.7484, 0.3575, 0.7837], ["Si", 0.5253, 0.356, 0.8959], ["O", 0.6745, 0.932, 0.764], ["Si", 0.0133, 0.5986, 0.7447], ["O", 0.0398, 0.1499, 0.8294], ["Si", 0.7594, 0.2547, 0.9437], ["O", 0.3472, 0.6766, 0.966], ["O", 0.9909, 0.9819, 0.9621], ["Si", 0.5685, 0.4917, 0.7621], ["O", 0.304, 0.5535, 0.6809], ["O", 0.9604, 0.4795, 0.6325], ["O", 0.4091, 0.8151, 0.8668], ["O", 0.8256, 0.8597, 0.7988], ["Mg", 0.7982, 0.0219, 0.8171], ["O", 0.0146, 0.5115, 0.9676], ["O", 0.9346, 0.5521, 0.8625], ["O", 0.0115, 0.0584, 0.6306], ["Si", 0.7792, 0.6651, 0.7186], ["Si", 0.5184, 0.9822, 0.6648], ["O", 0.2884, 0.8281, 0.8171], ["Si", 0.152, 0.551, 0.6913], ["O", 0.5896, 0.9346, 0.8217], ["O", 0.641, 0.822, 0.965], ["O", 0.8553, 0.2047, 0.632], ["O", 0.6096, 0.1498, 0.9259], ["O", 0.1979, 0.1385, 0.7859], ["Si", 0.4076, 0.1637, 0.8593], ["O", 0.8817, 0.0725, 0.8758], ["O", 0.1065, 0.6293, 0.9225], ["Si", 0.8532, 0.7584, 0.8255], ["O", 0.5103, 0.3459, 0.8585], ["Si", 0.2706, 0.1416, 0.6959], ["O", 0.3513, 0.1766, 0.6317], ["O", 0.1172, 0.7138, 0.7693], ["O", 0.3927, 0.5617, 0.87], ["O", 0.8024, 0.8024, 0.7388], ["Si", 0.7474, 0.1089, 0.7626], ["Mg", 0.8931, 0.5305, 0.9027], ["O", 0.7059, 0.3429, 0.965], ["O", 0.1646, 0.8213, 0.9673], ["O", 0.19, 0.3712, 0.6321], ["O", 0.5893, 0.6464, 0.774], ["O", 0.6496, 0.8087, 0.872], ["Si", 0.7227, 0.8103, 0.7687], ["O", 0.8305, 0.6696, 0.6332], ["Si", 0.9209, 0.8414, 0.9406], ["O", 0.2529, 0.1468, 0.7303], ["Si", 0.9087, 0.3415, 0.6545], ["O", 0.7015, 0.8206, 0.6359], ["O", 0.5075, 0.1232, 0.6701], ["O", 0.3247, 0.9221, 0.9224], ["Si", 0.1655, 0.7948, 0.9327], ["O", 0.935, 0.8876, 0.6717], ["O", 0.3672, 0.8445, 0.6722], ["O", 0.7219, 0.6631, 0.6854], ["Si", 0.3258, 0.5178, 0.6471], ["O", 0.1745, 0.8493, 0.6346], ["O", 0.1361, 0.3655, 0.9621], ["Si", 0.4929, 0.6875, 0.9511], ["O", 0.4908, 0.9842, 0.9675], ["O", 0.4721, 0.0701, 0.846], ["Mg", 0.0419, 0.3646, 0.7781], ["O", 0.6322, 0.9844, 0.6877], ["O", 0.3339, 0.6571, 0.6304], ["Si", 0.0184, 0.2128, 0.8605], ["O", 0.803, 0.3654, 0.8167], ["O", 0.2268, 0.974, 0.6872], ["O", 0.8992, 0.1084, 0.6806], ["O", 0.4048, 0.3752, 0.7607], ["O", 0.1974, 0.4704, 0.9142], ["O", 0.9246, 0.6517, 0.7243], ["O", 0.9069, 0.3595, 0.924], ["Si", 0.2897, 0.4278, 0.8937], ["O", 0.2596, 0.1171, 0.8419], ["O", 0.0769, 0.5484, 0.8143], ["O", 0.4961, 0.5423, 0.9628]]}, "structure_after_r2scan": {"lattice_angstrom": [[9.228, 5.328, 0.0], [-9.228, 5.328, 0.0], [0.0, 0.0, 45.874]], "sites_fractional": [["Si", 0.9926, 0.4953, 0.5976], ["Si", 0.1682, 0.8347, 0.599], ["Si", 0.0027, 0.0091, 0.5969], ["Si", 0.1706, 0.3378, 0.5964], ["Si", 0.3326, 0.6655, 0.5953], ["Si", 0.3358, 0.1666, 0.5966], ["Si", 0.4947, 0.5009, 0.5977], ["Si", 0.6725, 0.8293, 0.5999], ["Si", 0.5083, 0.9964, 0.5965], ["Si", 0.6595, 0.3348, 0.5984], ["Si", 0.8332, 0.6659, 0.5974], ["Si", 0.8364, 0.1718, 0.597], ["C", 0.1626, 0.6657, 0.5849], ["C", 0.3371, 0.9982, 0.5847], ["C", 0.1707, 0.1698, 0.5834], ["C", 0.3336, 0.5011, 0.5818], ["C", 0.5041, 0.8293, 0.5836], ["C", 0.4979, 0.336, 0.5836], ["C", 0.666, 0.6642, 0.5843], ["C", 0.8312, 0.0006, 0.5845], ["C", 0.6679, 0.1709, 0.5842], ["C", 0.8295, 0.4989, 0.5841], ["C", 0.0015, 0.837, 0.5853], ["C", 0.0025, 0.3351, 0.5831], ["Si", 0.1653, 0.6662, 0.5429], ["Si", 0.3339, 0.9992, 0.5429], ["Si", 0.1677, 0.1676, 0.5423], ["Si", 0.3336, 0.4999, 0.5417], ["Si", 0.5015, 0.8322, 0.5425], ["Si", 0.4998, 0.3344, 0.5425], ["Si", 0.6658, 0.666, 0.5429], ["Si", 0.8319, 0.9995, 0.5429], ["Si", 0.6669, 0.168, 0.5428], ["Si", 0.8319, 0.4993, 0.5427], ["Si", 0.0004, 0.8341, 0.5432], ["Si", 0.0008, 0.3339, 0.5423], ["C", 0.1667, 0.5, 0.5289], ["C", 0.3333, 0.8333, 0.5289], ["C", 0.1667, 1.0, 0.5289], ["C", 0.3333, 0.3333, 0.5289], ["C", 0.5, 0.6667, 0.5289], ["C", 0.5, 0.1667, 0.5289], ["C", 0.6667, 0.5, 0.5289], ["C", 0.8333, 0.8333, 0.5289], ["C", 0.6667, 1.0, 0.5289], ["C", 0.8333, 0.3333, 0.5289], ["C", 0.0, 0.6667, 0.5289], ["C", 0.0, 0.1667, 0.5289], ["Si", 0.1667, 0.5, 0.4876], ["Si", 0.3333, 0.8333, 0.4876], ["Si", 0.1667, 1.0, 0.4876], ["Si", 0.3333, 0.3333, 0.4876], ["Si", 0.5, 0.6667, 0.4876], ["Si", 0.5, 0.1667, 0.4876], ["Si", 0.6667, 0.5, 0.4876], ["Si", 0.8333, 0.8333, 0.4876], ["Si", 0.6667, 1.0, 0.4876], ["Si", 0.8333, 0.3333, 0.4876], ["Si", 0.0, 0.6667, 0.4876], ["Si", 0.0, 0.1667, 0.4876], ["C", 0.1667, 0.6667, 0.4739], ["C", 0.3333, 0.0, 0.4739], ["C", 0.1667, 0.1667, 0.4739], ["C", 0.3333, 0.5, 0.4739], ["C", 0.5, 0.8333, 0.4739], ["C", 0.5, 0.3333, 0.4739], ["C", 0.6667, 0.6667, 0.4739], ["C", 0.8333, 0.0, 0.4739], ["C", 0.6667, 0.1667, 0.4739], ["C", 0.8333, 0.5, 0.4739], ["C", 0.0, 0.8333, 0.4739], ["C", 0.0, 0.3333, 0.4739], ["Si", 0.1667, 0.6667, 0.4327], ["Si", 0.3333, 0.0, 0.4327], ["Si", 0.1667, 0.1667, 0.4327], ["Si", 0.3333, 0.5, 0.4327], ["Si", 0.5, 0.8333, 0.4327], ["Si", 0.5, 0.3333, 0.4327], ["Si", 0.6667, 0.6667, 0.4327], ["Si", 0.8333, 0.0, 0.4327], ["Si", 0.6667, 0.1667, 0.4327], ["Si", 0.8333, 0.5, 0.4327], ["Si", 0.0, 0.8333, 0.4327], ["Si", 0.0, 0.3333, 0.4327], ["C", 1.0, 0.5, 0.4191], ["C", 0.1667, 0.8333, 0.4191], ["C", 0.0, 0.0, 0.4191], ["C", 0.1667, 0.3333, 0.4191], ["C", 0.3333, 0.6667, 0.4191], ["C", 0.3333, 0.1667, 0.4191], ["C", 0.5, 0.5, 0.4191], ["C", 0.6667, 0.8333, 0.4191], ["C", 0.5, 1.0, 0.4191], ["C", 0.6667, 0.3333, 0.4191], ["C", 0.8333, 0.6667, 0.4191], ["C", 0.8333, 0.1667, 0.4191], ["Si", 1.0, 0.5, 0.3778], ["Si", 0.1667, 0.8333, 0.3778], ["Si", 0.0, 0.0, 0.3778], ["Si", 0.1667, 0.3333, 0.3778], ["Si", 0.3333, 0.6667, 0.3778], ["Si", 0.3333, 0.1667, 0.3778], ["Si", 0.5, 0.5, 0.3778], ["Si", 0.6667, 0.8333, 0.3778], ["Si", 0.5, 1.0, 0.3778], ["Si", 0.6667, 0.3333, 0.3778], ["Si", 0.8333, 0.6667, 0.3778], ["Si", 0.8333, 0.1667, 0.3778], ["C", 0.1667, 0.6667, 0.3641], ["C", 0.3333, 0.0, 0.3641], ["C", 0.1667, 0.1667, 0.3641], ["C", 0.3333, 0.5, 0.3641], ["C", 0.5, 0.8333, 0.3641], ["C", 0.5, 0.3333, 0.3641], ["C", 0.6667, 0.6667, 0.3641], ["C", 0.8333, 0.0, 0.3641], ["C", 0.6667, 0.1667, 0.3641], ["C", 0.8333, 0.5, 0.3641], ["C", 0.0, 0.8333, 0.3641], ["C", 0.0, 0.3333, 0.3641], ["H", 0.1667, 0.6667, 0.3408], ["H", 0.3333, 0.0, 0.3408], ["H", 0.1667, 0.1667, 0.3408], ["H", 0.3333, 0.5, 0.3408], ["H", 0.5, 0.8333, 0.3408], ["H", 0.5, 0.3333, 0.3408], ["H", 0.6667, 0.6667, 0.3408], ["H", 0.8333, 0.0, 0.3408], ["H", 0.6667, 0.1667, 0.3408], ["H", 0.8333, 0.5, 0.3408], ["H", 0.0, 0.8333, 0.3408], ["H", 0.0, 0.3333, 0.3408], ["Si", 0.0012, 0.5003, 0.0023], ["Si", 0.166, 0.8296, 0.0022], ["Si", 0.9995, 0.9975, 0.9979], ["Si", 0.1593, 0.3381, 0.9969], ["Si", 0.3329, 0.6672, 0.002], ["Si", 0.3418, 0.1615, 0.9955], ["Si", 0.4978, 0.5038, 0.9986], ["Si", 0.6633, 0.8322, 0.0006], ["Si", 0.4976, 0.9957, 0.0025], ["Si", 0.6736, 0.3354, 1.0], ["Si", 0.834, 0.6712, 0.999], ["Si", 0.8288, 0.1648, 0.0006], ["C", 0.1676, 0.6658, 0.0154], ["C", 0.3317, 0.9991, 0.0143], ["C", 0.1703, 0.169, 0.008], ["C", 0.3297, 0.4972, 0.0134], ["C", 0.4999, 0.8321, 0.0155], ["C", 0.5017, 0.3348, 0.0102], ["C", 0.6662, 0.6663, 0.0134], ["C", 0.8337, 0.9991, 0.0124], ["C", 0.6643, 0.1658, 0.0147], ["C", 0.8348, 0.5049, 0.0135], ["C", 0.0001, 0.8345, 0.0137], ["C", 0.9957, 0.3299, 0.0145], ["Si", 0.1672, 0.6664, 0.0557], ["Si", 0.3328, 0.0005, 0.055], ["Si", 0.1679, 0.1673, 0.0529], ["Si", 0.3321, 0.4987, 0.0545], ["Si", 0.5, 0.8329, 0.0557], ["Si", 0.4997, 0.3334, 0.0536], ["Si", 0.6665, 0.6663, 0.0546], ["Si", 0.8334, 0.9996, 0.0544], ["Si", 0.6665, 0.1668, 0.0553], ["Si", 0.8333, 0.5013, 0.0548], ["Si", 0.9995, 0.8334, 0.0548], ["Si", 0.9994, 0.3324, 0.055], ["C", 0.1667, 0.5, 0.0685], ["C", 0.3333, 0.8333, 0.0685], ["C", 0.1667, 1.0, 0.0685], ["C", 0.3333, 0.3333, 0.0685], ["C", 0.5, 0.6667, 0.0685], ["C", 0.5, 0.1667, 0.0685], ["C", 0.6667, 0.5, 0.0685], ["C", 0.8333, 0.8333, 0.0685], ["C", 0.6667, 1.0, 0.0685], ["C", 0.8333, 0.3333, 0.0685], ["C", 0.0, 0.6667, 0.0685], ["C", 0.0, 0.1667, 0.0685], ["Si", 0.1667, 0.5, 0.1098], ["Si", 0.3333, 0.8333, 0.1098], ["Si", 0.1667, 1.0, 0.1098], ["Si", 0.3333, 0.3333, 0.1098], ["Si", 0.5, 0.6667, 0.1098], ["Si", 0.5, 0.1667, 0.1098], ["Si", 0.6667, 0.5, 0.1098], ["Si", 0.8333, 0.8333, 0.1098], ["Si", 0.6667, 1.0, 0.1098], ["Si", 0.8333, 0.3333, 0.1098], ["Si", 0.0, 0.6667, 0.1098], ["Si", 0.0, 0.1667, 0.1098], ["C", 0.1667, 0.6667, 0.1235], ["C", 0.3333, 0.0, 0.1235], ["C", 0.1667, 0.1667, 0.1235], ["C", 0.3333, 0.5, 0.1235], ["C", 0.5, 0.8333, 0.1235], ["C", 0.5, 0.3333, 0.1235], ["C", 0.6667, 0.6667, 0.1235], ["C", 0.8333, 0.0, 0.1235], ["C", 0.6667, 0.1667, 0.1235], ["C", 0.8333, 0.5, 0.1235], ["C", 0.0, 0.8333, 0.1235], ["C", 0.0, 0.3333, 0.1235], ["Si", 0.1667, 0.6667, 0.1647], ["Si", 0.3333, 0.0, 0.1647], ["Si", 0.1667, 0.1667, 0.1647], ["Si", 0.3333, 0.5, 0.1647], ["Si", 0.5, 0.8333, 0.1647], ["Si", 0.5, 0.3333, 0.1647], ["Si", 0.6667, 0.6667, 0.1647], ["Si", 0.8333, 0.0, 0.1647], ["Si", 0.6667, 0.1667, 0.1647], ["Si", 0.8333, 0.5, 0.1647], ["Si", 0.0, 0.8333, 0.1647], ["Si", 0.0, 0.3333, 0.1647], ["C", 1.0, 0.5, 0.1783], ["C", 0.1667, 0.8333, 0.1783], ["C", 0.0, 0.0, 0.1783], ["C", 0.1667, 0.3333, 0.1783], ["C", 0.3333, 0.6667, 0.1783], ["C", 0.3333, 0.1667, 0.1783], ["C", 0.5, 0.5, 0.1783], ["C", 0.6667, 0.8333, 0.1783], ["C", 0.5, 1.0, 0.1783], ["C", 0.6667, 0.3333, 0.1783], ["C", 0.8333, 0.6667, 0.1783], ["C", 0.8333, 0.1667, 0.1783], ["Si", 1.0, 0.5, 0.2195], ["Si", 0.1667, 0.8333, 0.2195], ["Si", 0.0, 0.0, 0.2195], ["Si", 0.1667, 0.3333, 0.2195], ["Si", 0.3333, 0.6667, 0.2195], ["Si", 0.3333, 0.1667, 0.2195], ["Si", 0.5, 0.5, 0.2195], ["Si", 0.6667, 0.8333, 0.2195], ["Si", 0.5, 1.0, 0.2195], ["Si", 0.6667, 0.3333, 0.2195], ["Si", 0.8333, 0.6667, 0.2195], ["Si", 0.8333, 0.1667, 0.2195], ["C", 0.1667, 0.6667, 0.2333], ["C", 0.3333, 0.0, 0.2333], ["C", 0.1667, 0.1667, 0.2333], ["C", 0.3333, 0.5, 0.2333], ["C", 0.5, 0.8333, 0.2333], ["C", 0.5, 0.3333, 0.2333], ["C", 0.6667, 0.6667, 0.2333], ["C", 0.8333, 0.0, 0.2333], ["C", 0.6667, 0.1667, 0.2333], ["C", 0.8333, 0.5, 0.2333], ["C", 0.0, 0.8333, 0.2333], ["C", 0.0, 0.3333, 0.2333], ["H", 0.1667, 0.6667, 0.2566], ["H", 0.3333, 0.0, 0.2566], ["H", 0.1667, 0.1667, 0.2566], ["H", 0.3333, 0.5, 0.2566], ["H", 0.5, 0.8333, 0.2566], ["H", 0.5, 0.3333, 0.2566], ["H", 0.6667, 0.6667, 0.2566], ["H", 0.8333, 0.0, 0.2566], ["H", 0.6667, 0.1667, 0.2566], ["H", 0.8333, 0.5, 0.2566], ["H", 0.0, 0.8333, 0.2566], ["H", 0.0, 0.3333, 0.2566], ["O", 0.1141, 0.6627, 0.6795], ["Si", 0.7874, 0.7498, 0.6563], ["O", 0.6955, 0.5956, 0.8301], ["O", 0.0367, 0.8178, 0.9208], ["O", 0.866, 0.1474, 0.7874], ["O", 0.6771, 0.4304, 0.9074], ["O", 0.651, 0.1698, 0.7709], ["O", 0.0422, 0.3884, 0.6764], ["O", 0.8986, 0.4224, 0.7633], ["O", 0.4782, 0.7014, 0.9172], ["O", 0.7992, 0.1397, 0.7302], ["O", 0.8228, 0.8463, 0.9145], ["O", 0.1155, 0.5378, 0.726], ["Si", 0.4438, 0.0523, 0.9412], ["O", 0.3029, 0.3486, 0.8202], ["Si", 0.9337, 0.4311, 0.8386], ["O", 0.6533, 0.4168, 0.7818], ["O", 0.5473, 0.9817, 0.6303], ["Si", 0.2367, 0.2197, 0.758], ["O", 0.782, 0.2632, 0.6801], ["O", 0.4132, 0.1565, 0.8971], ["Si", 0.0792, 0.4563, 0.9398], ["O", 0.8938, 0.836, 0.8557], ["O", 0.6314, 0.3338, 0.6346], ["Si", 0.9998, 0.0483, 0.6657], ["Si", 0.1178, 0.6975, 0.8054], ["Si", 0.4856, 0.2378, 0.6548], ["O", 0.9899, 0.7304, 0.8152], ["O", 0.4197, 0.2724, 0.684], ["O", 0.8387, 0.6932, 0.9627], ["O", 0.4693, 0.5043, 0.6343], ["Si", 0.8109, 0.8761, 0.8805], ["Si", 0.2052, 0.1777, 0.8194], ["O", 0.9623, 0.3056, 0.8518], ["Mg", 0.4926, 0.4765, 0.8357], ["O", 0.6352, 0.4984, 0.73], ["O", 0.1329, 0.2838, 0.7544], ["Si", 0.7786, 0.1228, 0.6957], ["O", 0.1592, 0.2594, 0.8786], ["Si", 0.2134, 0.828, 0.6684], ["O", 0.3758, 0.1411, 0.9601], ["Si", 0.4754, 0.7104, 0.8821], ["O", 0.8125, 0.1614, 0.965], ["Si", 0.4344, 0.8884, 0.8367], ["O", 0.4029, 0.3855, 0.9097], ["O", 0.1519, 0.1546, 0.6798], ["Si", 0.7441, 0.3351, 0.7833], ["Si", 0.5169, 0.3391, 0.897], ["O", 0.669, 0.9092, 0.7642], ["Si", 0.0082, 0.5752, 0.7449], ["O", 0.0353, 0.1285, 0.8296], ["Si", 0.7559, 0.2466, 0.9442], ["O", 0.3464, 0.6721, 0.966], ["O", 0.9864, 0.9755, 0.962], ["Si", 0.5638, 0.4707, 0.7618], ["O", 0.3042, 0.5436, 0.6809], ["O", 0.9565, 0.4707, 0.6328], ["O", 0.3999, 0.7911, 0.8669], ["O", 0.8172, 0.8366, 0.7996], ["Mg", 0.7868, 0.9978, 0.8183], ["O", 0.0116, 0.5053, 0.9675], ["O", 0.9247, 0.5285, 0.8627], ["O", 0.0114, 0.051, 0.6309], ["Si", 0.7742, 0.6443, 0.7186], ["Si", 0.5178, 0.9752, 0.6647], ["O", 0.2794, 0.8063, 0.8176], ["Si", 0.1522, 0.5397, 0.6912], ["O", 0.5786, 0.9125, 0.8217], ["O", 0.6382, 0.8159, 0.9649], ["O", 0.8532, 0.1963, 0.6323], ["O", 0.6081, 0.1412, 0.926], ["O", 0.1969, 0.1141, 0.7869], ["Si", 0.4001, 0.1422, 0.861], ["O", 0.8706, 0.0496, 0.8744], ["O", 0.1032, 0.6211, 0.9224], ["Si", 0.8459, 0.735, 0.826], ["O", 0.5025, 0.3243, 0.8595], ["Si", 0.2691, 0.1288, 0.6963], ["O", 0.3499, 0.1705, 0.632], ["O", 0.1094, 0.6908, 0.7696], ["O", 0.386, 0.5396, 0.8704], ["O", 0.7995, 0.7797, 0.7397], ["Si", 0.7417, 0.0861, 0.7628], ["Mg", 0.8857, 0.5146, 0.9028], ["O", 0.7031, 0.3358, 0.965], ["O", 0.1622, 0.8152, 0.9672], ["O", 0.1903, 0.3655, 0.6321], ["O", 0.5837, 0.6242, 0.7742], ["O", 0.642, 0.786, 0.8716], ["Si", 0.7176, 0.7879, 0.7691], ["O", 0.8289, 0.6621, 0.6331], ["Si", 0.9191, 0.834, 0.9409], ["O", 0.2497, 0.128, 0.7308], ["Si", 0.9066, 0.3327, 0.6546], ["O", 0.7, 0.8133, 0.6362], ["O", 0.5067, 0.1158, 0.6704], ["O", 0.3237, 0.911, 0.9226], ["Si", 0.1634, 0.7868, 0.9329], ["O", 0.9319, 0.8774, 0.6719], ["O", 0.3678, 0.8365, 0.6723], ["O", 0.7217, 0.6504, 0.6854], ["Si", 0.3261, 0.5116, 0.6468], ["O", 0.1736, 0.8406, 0.6347], ["O", 0.1357, 0.3622, 0.9624], ["Si", 0.4909, 0.6798, 0.9514], ["O", 0.4887, 0.9797, 0.9676], ["O", 0.4628, 0.0468, 0.8478], ["Mg", 0.0364, 0.3395, 0.7804], ["O", 0.6313, 0.9752, 0.6874], ["O", 0.3326, 0.651, 0.6307], ["Si", 0.0112, 0.1914, 0.8604], ["O", 0.7954, 0.3429, 0.8166], ["O", 0.2249, 0.9615, 0.6875], ["O", 0.8993, 0.0989, 0.6809], ["O", 0.4008, 0.3524, 0.7618], ["O", 0.1898, 0.4575, 0.9137], ["O", 0.9159, 0.6249, 0.7247], ["O", 0.903, 0.3507, 0.9243], ["Si", 0.2797, 0.4082, 0.8943], ["O", 0.2519, 0.0952, 0.8437], ["O", 0.0689, 0.5263, 0.8146], ["O", 0.4938, 0.5355, 0.9631]]}, "definitions": "The barrier for holes is the channel's valence edge less the insulator's, and that for electrons is the insulator's conduction edge less the channel's. By our own rule, the glass's valence edge passes over one filled level for every 20 anions, which in oxides usually puts it 0.2 to 0.7 eV under the highest, and with nitrogen can put it further. Its conduction edge passes over up to as many empty levels that are spread over fewer than ten atoms.", "run_times": ["r²SCAN and HSE06 on the channel's crystal (8 atoms): 8 s on 16 vCPUs (Intel Xeon).", "melt, quench and vibrations of the glass with PET-MAD, 6 runs (116 atoms): 1,085 to 1,237 s each on 4 vCPUs (Intel Xeon).", "r²SCAN relaxation of the glass in the DFT code, 6 runs (116 atoms): 180 to 485 s each on 16 vCPUs (AMD EPYC, Intel Xeon).", "levels of the glass in the DFT code, once with HSE06 and twice with dielectric-dependent PBE0, 6 runs (116 atoms): 208 to 313 s each on 16 vCPUs (AMD EPYC).", "melt and quench of the insulator on the channel with PET-MAD, 10 runs (290 atoms): 781 to 7,022 s each on 16 vCPUs (AMD EPYC, Intel Xeon).", "r²SCAN relaxation of the stack in the DFT code, 10 runs (386 atoms): 155 to 644 s each on 16 vCPUs (AMD EPYC, Intel Xeon)."]}